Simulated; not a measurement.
{"material": "La on AlGaSb₂(110)", "family": "semiconductors under one contact", "design": {"semiconductor": "AlGaSb2", "face": "(110)", "contact": "La"}, "name": "La on AlGaSb₂(110)", "semiconductor": "AlGaSb2", "semiconductor_face": "(110)", "contact": "La", "contact_structure": "fcc", "contact_space_group": "Fm-3m", "spin": "none, so any magnetic order is left out", "terminating_element": null, "segregated_element": null, "method": "Periodic cells of alternating semiconductor and contact, each with two interfaces and its own orientation of the contact, which takes the strain. The learned potential PET-MAD chose each cell's endings and arrangement. Our DFT code then relaxed all but the semiconductor's middle in r²SCAN (PAW, 480 eV). A barrier joins r²SCAN's Fermi level to the bulk's HSE06 band edges through the electrostatic potential in that middle, with spin–orbit coupling in the valence edge. It and the interface energy are means of the cell's two interfaces. The interface energy is against the bulk semiconductor and the strained contact, whose strain energy is the learned potential's, at the chemical potentials given, which are in the middle of any range that is left free, and against the pure element for any added atoms. That with no reservoir has each cell at the potentials that favour it least, of those that the two crystals allow with the difference between the two mixed elements held as given. A relaxation has settled once its forces are under 0.12 eV/Å and the next step promises under 0.03 eV, or once they are under 0.35 eV/Å and two steps have gained under 0.03 eV.", "check_against_measurements": {"summary": "The calculated electron barriers were compared with 84 published values, for cleanly laid metals and a few silicides on 16 semiconductors, and their difference between two semiconductors under one contact was 0.42 eV off (root mean square), or 0.38 eV without two partly finished cases. Diamond, SiC, GaN and ZnO were then set aside, as their barriers had been 0.6 to 1.2 eV off in separate checks of changing the contact, and on the other eleven it was 0.30 eV off, against 0.58 eV for predicting none, with barriers that were 0.16 eV too low on average, and nearly 0.4 eV on ZnS, ZnTe and CdTe. The difference between two contacts on one III–V crystal was worse than predicting none, and so was that between two nitrides or other such compounds on Si or Ge. On Ge, counting a later comparison, six of the seven contacts that were calculated under 0.35 eV measure 0.49 to 0.60. The ordered alloys, InAs, GaSb, AlSb, AlP, BP, BAs, BeTe, CdSe, the polar faces of CdS, compound contacts on any of these but Si and Ge, hole barriers, interface energies and the effect of changing the face are unchecked.", "properties": {"electron barrier": {"bar": "missed, with an error in a change of 0.42 eV, against a bar of 0.40 and 1.50 for predicting no change, once two partly finished cases are counted", "least_change_taken_as_resolved": "0.45 eV"}}, "failed": {"a barrier's change between two contacts on one III–V crystal": "an error in a change of 0.22 eV, against a bar of 0.40 and 0.17 for predicting no change", "a barrier's change between two nitrides or other such compounds on Si or Ge": "an error in a change of 0.36 eV, against a bar of 0.40 and 0.26 for predicting no change"}}, "notes": ["every interface is clean and at 0 K; the search lets the outer 3 to 4 Å of each crystal mix, which for a reactive metal can take up most or all of the contact, as that may be only 11 Å thick", "the search is short and can miss the lowest arrangement, and the barriers have no image lowering or band bending", "the k-mesh is shifted to leave out the zone's centre, so states at a band's very edge aren't sampled; a negative barrier means that the Fermi level lies in the band, and its size is rough", "VASP supplied the band edges' small steps from the k-mesh to the true extrema, and the spin–orbit shift", "the two mixed elements' chemical potentials differ as the energies of formation of AlSb and GaSb do, or as nearly as the contact allows", "AlGaSb₂ is an ordered crystal, which stands for the alloy with equal parts", "a parent compound's calculated gap is 0.2 to 0.4 eV too narrow, so this crystal's is probably narrower than the real alloy's"], "caution": "Some of these results are doubtful; see the notes after them.", "electron_barrier_eV": 0.14, "hole_barrier_eV": 0.71, "hse06_band_gap_eV": 0.85, "interface_energy_J_per_m2": -2.99, "interface_energy_with_no_reservoir_J_per_m2": -2.86, "values_are": "means over the cells", "cells_without_a_result": 0, "barrier_standard_error_eV": 0.14, "barrier_standard_error_is": "from the 0.14 eV by which such a contact's cells usually scatter", "chemical_potentials_against_the_elements_eV": {"Al": -0.3, "Ga": -0.23, "Sb": -0.23, "La": 0.0}, "cells": [{"contact_face": "(110)", "contact_strains_percent": [-4.8, -5.0], "area_angstrom2": 53.6, "formula": "Al11Ga12La22Sb27", "electron_barrier_eV": 0.14, "hole_barrier_eV": 0.71, "interface_energy_J_per_m2": -2.99, "rough_electron_barriers_at_the_semiconductors_upper_and_lower_faces_from_the_field_in_its_middle_eV": [0.19, 0.08], "k_mesh": [4, 4, 1], "largest_force_eV_per_angstrom": 0.092, "relaxation_settled": true, "thickest_mixed_layer_angstrom": 6.9, "contact_atoms": 22, "contact_atoms_over_3.6_angstrom_from_the_semiconductors": 3, "structure_from_the_learned_potential": {"lattice_angstrom": [[0.0, 6.152, 0.0], [-8.716, 0.0, 0.0], [1.828, -2.964, 40.918]], "species": ["La", "Sb", "La", "Al", "La", "Sb", "La", "Ga", "Sb", "La", "Ga", "Sb", "La", "Sb", "Al", "Sb", "Al", "Sb", "Ga", "Sb", "Ga", "Sb", "Al", "Sb", "Al", "Ga", "Sb", "Ga", "Sb", "Sb", "Al", "Sb", "Al", "Ga", "Sb", "Ga", "Sb", "Sb", "Al", "Sb", "Al", "Ga", "Sb", "Ga", "Sb", "Sb", "Al", "Sb", "Al", "La", "Sb", "Ga", "Ga", "La", "La", "Sb", "La", "Sb", "La", "Sb", "Sb", "La", "La", "La", "La", "La", "La", "La", "La", "La", "La", "La"], "cartesian_positions_angstrom": [[-0.425, 5.474, -17.974], [-6.652, 1.498, -17.634], [-3.656, 3.266, -16.432], [-2.621, 0.273, -15.828], [-8.568, 2.191, -14.85], [-0.342, 5.212, -14.838], [-5.777, 6.137, -14.745], [-3.195, 1.591, -13.749], [-5.367, 3.172, -13.553], [-2.445, 4.81, -12.53], [-7.178, 1.231, -12.014], [-1.317, 1.781, -11.836], [-4.425, 1.464, -10.655], [-8.658, 4.988, -10.034], [-6.943, 2.998, -9.98], [-4.422, 4.535, -9.828], [-1.919, 3.294, -9.574], [-6.547, 1.586, -7.667], [-8.668, 6.132, -7.649], [-2.166, 1.495, -7.616], [-4.4, 6.098, -7.618], [-4.358, 4.62, -5.448], [-6.537, 3.076, -5.448], [0.0, 4.62, -5.448], [-2.179, 3.076, -5.448], [-4.358, 0.0, -3.269], [-6.537, 1.532, -3.269], [0.0, 0.0, -3.269], [-2.179, 1.532, -3.269], [-4.358, 4.62, -1.09], [-6.537, 3.076, -1.09], [0.0, 4.62, -1.09], [-2.179, 3.076, -1.09], [-4.358, 0.0, 1.09], [-6.537, 1.532, 1.09], [0.0, 0.0, 1.09], [-2.179, 1.532, 1.09], [-4.358, 4.62, 3.269], [-6.537, 3.076, 3.269], [0.0, 4.62, 3.269], [-2.179, 3.076, 3.269], [-4.358, 0.0, 5.448], [-6.537, 1.532, 5.448], [0.0, 0.0, 5.448], [-2.179, 1.532, 5.448], [-4.4, 4.544, 7.498], [-6.476, 2.953, 7.644], [-8.607, 4.686, 7.71], [-2.214, 3.044, 7.792], [-2.473, 0.063, 9.351], [-5.743, 1.493, 9.765], [-8.219, 0.071, 10.123], [-3.1, 2.814, 10.366], [-0.136, 3.081, 10.463], [-5.578, 4.63, 10.694], [-2.714, 4.833, 12.396], [-4.12, 1.654, 13.09], [-7.138, 3.096, 13.093], [-8.514, 6.184, 13.348], [-5.996, 0.039, 15.604], [-1.732, 1.674, 15.565], [-3.007, 4.725, 15.664], [-7.275, 3.157, 16.149], [-4.162, 1.431, 17.858], [-1.747, 3.221, 18.61], [-8.476, 6.21, 17.733], [-5.162, 4.673, 19.682], [-1.5, 0.226, 20.376], [-7.48, 2.51, 19.736], [-4.442, 1.476, 21.853], [-2.018, 3.406, 22.205], [-7.761, 5.613, 21.917]]}, "structure_relaxed_in_r2scan": {"lattice_angstrom": [[0.0, 6.152, 0.0], [-8.716, 0.0, 0.0], [1.907, -3.102, 41.007]], "species": ["La", "Sb", "La", "Al", "La", "Sb", "La", "Ga", "Sb", "La", "Ga", "Sb", "La", "Sb", "Al", "Sb", "Al", "Sb", "Ga", "Sb", "Ga", "Sb", "Al", "Sb", "Al", "Ga", "Sb", "Ga", "Sb", "Sb", "Al", "Sb", "Al", "Ga", "Sb", "Ga", "Sb", "Sb", "Al", "Sb", "Al", "Ga", "Sb", "Ga", "Sb", "Sb", "Al", "Sb", "Al", "La", "Sb", "Ga", "Ga", "La", "La", "Sb", "La", "Sb", "La", "Sb", "Sb", "La", "La", "La", "La", "La", "La", "La", "La", "La", "La", "La"], "cartesian_positions_angstrom": [[-0.402, 5.792, -18.007], [-6.536, 1.767, -17.683], [-3.563, 3.324, -16.505], [-2.669, 0.214, -15.767], [-8.751, 2.288, -14.913], [-0.242, 5.331, -14.88], [-5.767, 6.272, -14.792], [-3.172, 1.663, -13.79], [-5.301, 3.266, -13.564], [-2.444, 4.87, -12.62], [-7.202, 1.359, -12.05], [-1.297, 1.799, -11.838], [-4.434, 1.452, -10.783], [-8.683, 4.994, -10.002], [-6.878, 3.076, -9.966], [-4.388, 4.554, -9.85], [-1.926, 3.284, -9.593], [-6.538, 1.587, -7.677], [-8.681, 6.158, -7.636], [-2.186, 1.505, -7.615], [-4.399, 6.084, -7.628], [-4.358, 4.62, -5.448], [-6.537, 3.076, -5.448], [0.0, 4.62, -5.448], [-2.179, 3.076, -5.448], [-4.358, 0.0, -3.269], [-6.537, 1.532, -3.269], [0.0, 0.0, -3.269], [-2.179, 1.532, -3.269], [-4.358, 4.62, -1.09], [-6.537, 3.076, -1.09], [0.0, 4.62, -1.09], [-2.179, 3.076, -1.09], [-4.358, 0.0, 1.09], [-6.537, 1.532, 1.09], [0.0, 0.0, 1.09], [-2.179, 1.532, 1.09], [-4.358, 4.62, 3.269], [-6.537, 3.076, 3.269], [0.0, 4.62, 3.269], [-2.179, 3.076, 3.269], [-4.358, 0.0, 5.448], [-6.537, 1.532, 5.448], [0.0, 0.0, 5.448], [-2.179, 1.532, 5.448], [-4.361, 4.562, 7.514], [-6.442, 2.968, 7.657], [-8.61, 4.693, 7.729], [-2.166, 3.035, 7.783], [-2.478, 0.12, 9.4], [-5.747, 1.55, 9.812], [-8.197, 0.096, 10.121], [-3.168, 2.91, 10.354], [-0.22, 3.089, 10.553], [-5.551, 4.716, 10.757], [-2.682, 4.876, 12.441], [-4.095, 1.71, 13.098], [-7.078, 3.115, 13.093], [-8.531, 6.201, 13.402], [-6.012, 0.105, 15.625], [-1.749, 1.757, 15.595], [-3.076, 4.78, 15.674], [-7.305, 3.209, 16.163], [-4.212, 1.471, 17.962], [-1.578, 3.328, 18.647], [-8.554, 6.251, 17.707], [-4.94, 4.783, 19.664], [-1.538, 0.327, 20.449], [-7.482, 2.478, 19.74], [-4.332, 1.676, 21.985], [-1.798, 3.45, 22.286], [-7.423, 5.682, 21.745]]}}], "notes_on_the_results": {"notes": ["in cell 1 the two interfaces together are rich in the semiconductor's anions, as the search could choose among a face's endings and add atoms; a real contact with fewer to draw on could have another barrier", "at electron barriers under 0.15 eV the Fermi level is inside r²SCAN's own conduction band, whose electrons may hold the barrier up", "in its cell the two crystals have mixed, so the interface isn't abrupt: the barrier there is that of the mixed layer found, and not of the contact's own crystal and face, and the interface energy includes the heat of that reaction, as far as this thin cell and short search let it go", "the search could add or remove atoms at the chemical potentials given, as if from a reservoir, and the interface energy includes what that gained; had the two crystals been their only source, with pure elements left over or the alloy's proportions shifted, the same cells would give −2.86 J/m², or less if those elements reacted in turn"]}, "run_times": ["structure search with the learned potential PET-MAD, 3 runs (72 to 113 atoms): 387 to 452 s each on 16 vCPUs (AMD EPYC, Intel Xeon).", "r²SCAN relaxation in our DFT code (72 atoms): 133 s on 16 vCPUs (AMD EPYC).", "r²SCAN single point in our DFT code (72 atoms): 227 s on 16 vCPUs (AMD EPYC)."]}